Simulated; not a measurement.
{"formula": "BaIn4I6", "space_group": "Cm", "property": "electric field gradients and quadrupole couplings", "method": {"name": "r²SCAN+rVV10", "program": "dft", "known_error": "In our tests on 74 crystals, 83 quadrupole couplings of various elements lay typically 10% from the measured ones, and within 25% four times in five, though small ones can be far off."}, "notes": ["The gradients are for atoms at rest. Vzz is the tensor's principal value of largest size. A coupling is the size of eQVzz/h, for the isotope's tabulated quadrupole moment Q (Stone, IAEA, INDC(NDS)-0833, 2021). A site's number counts its element's sites in the structure's order.", "Spin–orbit coupling is left out, which can move the gradients at and beside In and I. In our tests it moved some heavy elements' by next to nothing, and Bi's in Bi₂Se₃ by over half.", "The remaining notes are on the crystal's structure and ground state.", "The gap of a halide in r²SCAN+rVV10 is typically 25 to 35% too narrow, by our tests."], "caution": "Some of these results are doubtful; see the notes after them.", "structure": {"cell": {"a": 10.767, "b": 8.601, "c": 10.518, "beta": 109.89}, "sites": [["Ba", "2a", 0, 0, 0], ["In", "2a", 0.2124, 0, 0.7468], ["In", "2a", 0.649, 0, 0.7317], ["In", "4b", 0.3358, 0.2957, 0.3685], ["I", "2a", 0.1277, 0, 0.3563], ["I", "2a", 0.5444, 0, 0.4116], ["I", "4b", 0.2728, 0.2408, 0.0444], ["I", "4b", 0.4185, 0.2533, 0.7119]], "relaxed_in": "r²SCAN+rVV10", "starting_structure": "a calculated one from the Alexandria database"}, "values": {"sites": {"Ba": {"Vzz_1e21_V_per_m2": -1.42, "asymmetry": 0.76, "isotope": "137Ba", "quadrupole_coupling_size_MHz": 8.12, "highest_NQR_line_MHz": 4.43}, "In1": {"Vzz_1e21_V_per_m2": 5.91, "asymmetry": 0.48, "isotope": "115In", "quadrupole_coupling_size_MHz": 110, "highest_NQR_line_MHz": 18.0}, "In2": {"Vzz_1e21_V_per_m2": -5.07, "asymmetry": 0.37, "isotope": "115In", "quadrupole_coupling_size_MHz": 94.6, "highest_NQR_line_MHz": 15.6}, "In3": {"Vzz_1e21_V_per_m2": 2.89, "asymmetry": 0.91, "isotope": "115In", "quadrupole_coupling_size_MHz": 54.0, "highest_NQR_line_MHz": 8.36}, "I1": {"Vzz_1e21_V_per_m2": -2.96, "asymmetry": 0.43, "Vzz_axis": "towards a neighbouring Ba", "isotope": "127I", "quadrupole_coupling_size_MHz": 49.3, "highest_NQR_line_MHz": 14.3}, "I2": {"Vzz_1e21_V_per_m2": -2.66, "asymmetry": 0.24, "Vzz_axis": "at 76° to its shortest bond (to In)", "isotope": "127I", "quadrupole_coupling_size_MHz": 44.3, "highest_NQR_line_MHz": 13.1}, "I3": {"Vzz_1e21_V_per_m2": -16.4, "asymmetry": 0.45, "Vzz_axis": "at 85° to its shortest bond (to In)", "isotope": "127I", "quadrupole_coupling_size_MHz": 272, "highest_NQR_line_MHz": 78.8}, "I4": {"Vzz_1e21_V_per_m2": -8.71, "asymmetry": 0.45, "Vzz_axis": "at 85° to its shortest bond (to In)", "isotope": "127I", "quadrupole_coupling_size_MHz": 145, "highest_NQR_line_MHz": 41.9}}}, "ground_state": {"method": "r²SCAN+rVV10", "program": "dft", "energy_above_hull_meV_per_atom": 68, "magnetic_order": "none"}, "notes_on_the_results": {"notes": ["By Löwdin's projections, I1's p orbital along the axis of Vzz holds 1.79 electrons, and the two across it 1.74 each on average; I3's p orbital along the axis of Vzz holds 1.87 electrons, and the two across it 1.72 each on average; I4's p orbital along the axis of Vzz holds 1.78 electrons, and the two across it 1.71 each on average. These counts move charge from anions to cations, so they compare only between sites with like neighbours, and to about 0.03 electron. In our tests an imbalance of under 0.2 electron followed the gradient poorly.", "Where the asymmetry is near 1, Vzz's sign and axis say little."]}, "run_times": {"this_property": ["r²SCAN+rVV10 single point with electric field gradients (11 atoms, 96 k-points): 41 s on 16 vCPUs (Intel Xeon).", "r²SCAN+rVV10 single point (11 atoms, 96 k-points): 36 s on 16 vCPUs (Intel Xeon).", "Together these used 21 vCPU-minutes."]}}